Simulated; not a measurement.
{"formula": "Mg4ZnO5", "space_group": "C2/m", "property": "point defect", "of": {"defect": "interstitial Mg"}, "method": {"name": "r²SCAN supercell at one k-point, searched from several starting structures in PBEsol, corrected for its size, and set against HSE06's band edges", "program": "VASP 6.6.1, with our DFT code for the band edges and the permittivity, and pydefect 0.10.1 for the correction", "known_error": "This sort of defect wasn't checked systematically, but donors' levels deeper than 0.1 eV were 0.4 eV from measured ones on average, and anion vacancies' 0.6 eV; formation energies were 0.5 eV off for Schottky and Frenkel pairs, nearly all in halides, and a like calculation of neutral oxygen vacancies was 0.8 eV off."}, "notes": ["Only its likeliest places were calculated, so a lower one may have been missed. Only the nearest neighbours are listed, so longer bonds may be left out. HSE06 often makes so wide a gap too narrow, by a few tenths of an eV or, in the widest, by over 2 eV, so levels may lie further from one edge or both than is given, and one just inside the true gap may be missed. The edges' error also passes into the formation energies of charged states, and of those with a shallow or localised carrier.", "The remaining notes are on the crystal's structure and ground state.", "The gap in r²SCAN is typically 20 to 30% too narrow, by our tests."], "values": {"host_band_gap_eV": 5.4, "stable_charges": [2, 1, 0], "further_charges_may_be_stable": true, "transition_levels": [{"charges": "+2/+1", "above_valence_band_eV": 3.81, "below_conduction_band_eV": 1.59}, {"charges": "+1/0", "above_valence_band_eV": 4.39, "below_conduction_band_eV": 1.01}], "formation_energy_with_fermi_level_at_valence_band_top_eV": {"+2": -0.04, "+1": 3.77, "0": 8.15}, "formation_energy_with_fermi_level_in_mid_gap_eV": 5.36, "growth_for_these_energies": {"favours_the_defect": "most", "chemical_potentials_from_elements_at_0_K_eV": {"Mg": -2.67}, "in_equilibrium_with": ["the phases into which the crystal would decompose, in its place", "elemental Zn", "solid MgO from the Materials Project", "solid ZnO from the Materials Project"]}, "opposite_growth": {"chemical_potentials_from_elements_at_0_K_eV": {"Mg": -4.85}, "in_equilibrium_with": ["the phases into which the crystal would decompose, in its place", "O₂ gas at 1000 K and 1 bar", "solid MgO from the Materials Project"], "adds_to_formation_energy_eV": 2.17}, "unpaired_electrons": {"+2": 0, "+1": 1, "0": 0}, "capture_of_a_carrier": {"charge_before": 1, "captures": "hole", "zero_phonon_line_eV": 3.81, "relaxation_energy_eV": null, "mean_phonon_energy_meV": null, "huang_rhys_factor": null, "classical_barrier_to_nonradiative_capture_eV": null, "emission_peak_if_radiative_eV": null, "emission_width_at_300_K_eV": null}}, "structure": {"cell": {"a": 9.89, "b": 2.984, "c": 7.304, "beta": 119.53}, "sites": [["Mg", "4i", 0.2017, 0, 0.7996], ["Mg", "4i", 0.4016, 0, 0.602], ["Zn", "2a", 0, 0, 0], ["O", "2c", 0, 0, 0.5], ["O", "4i", 0.2013, 0, 0.303], ["O", "4i", 0.3974, 0, 0.1022]], "relaxed_in": "r²SCAN", "starting_structure": "a calculated one from the Alexandria database"}, "ground_state": {"method": "r²SCAN", "program": "our DFT code", "energy_above_hull_meV_per_atom": 18, "magnetic_order": "none"}, "notes_on_the_results": {"notes": ["Charges from +2 to 0 were calculated, in a supercell of 100 atoms whose images lie 9.9 Å apart. There, at one mean-value k-point, away from Γ, VASP relaxed a range of defect structures with PBEsol, and then, with r²SCAN, the best at each charge that the defect held. A relaxation stops, often at its first step in the second functional, once it is predicted to gain under 4 meV more in the first or 8 meV in the second, and that gain is counted. One that runs out of steps may have up to 50 meV left. The size correction (after Kumagai and Oba) uses a static permittivity of 11.5 to 12.3 by axis.", "Aligned by the mean electrostatic potential, HSE06's valence-band top lies 0.93 eV below r²SCAN's, and its conduction-band bottom 0.14 eV above r²SCAN's, whose gap is 4.33 eV with the supercell's settings. Unless it is said below, a deep level stays put while those edges move, so its depth changes by that edge's shift.", "At a charge of +2, it has 6 O at 2.10 Å, and one Zn atom has moved 3.2 Å away from it. At a charge of +1, with one unpaired electron and 48% of the atoms' spin on two Zn, it has 6 O at 2.10 to 2.14 Å, and one Zn atom has moved 3.2 Å away from it. At a charge of 0, it has 6 O at 2.10 to 2.17 Å, and one Zn atom has moved 3.2 Å away from it.", "These energies put the crystal 18 meV per atom above its competing phases of other formulas, which is within the functional's error, so it is taken as level with them, which narrows the chemical potentials' range or fixes them. From its element at 0 K, whatever else that would form, it costs 2.67 eV less.", "At a charge of +1 the defect can capture a hole from the valence-band top, which frees 3.81 eV. The energy that the atoms then give to phonons is too sensitive to the small forces that were left on the initial structure, so it isn't given, and nor is what follows from it. Any error in HSE06's gap passes into these energies. The hole is taken from its band's edge, though by this method it first traps itself in this crystal, by 0.56 eV, which would lower the zero-phonon line by as much.", "No run was made at a negative charge, since the search stops where PBEsol shows no level of the defect's own for more electrons, so such a state isn't ruled out. Its structures include those of a second search, for the crystal's doping limits, which chooses its own starting structures and charges. The best structure at a charge of +2 came from the search for a trapped electron, one of whose distortions stays when the electron is taken out. That search wasn't made again from the new structure, so a lower state at a charge of +1 isn't ruled out. Each of those new best structures, as PBEsol had it, was also relaxed at the charges beside its own, which gave a new or lower structure at a charge of +1. Such a structure was kept in place of the first search's only if r²SCAN put it over 0.05 eV lower, both with and without the size correction and the band edges' moves. At charges of +2 and 0, seven of the structures began with this Mg exchanged with a nearby Zn, or in a further void, between cations. Low-lying results were relaxed at neighbouring charges too. The promising ones were relaxed with r²SCAN too, and were to count only where they lay over 0.05 eV below the best other structure. In VASP's runs with r²SCAN, those led to a lower structure than the rest of the search did, by 0.39 eV at +2, 1.33 eV at +1 and 2.07 eV at 0. At +2, +1 and 0 this Mg has taken the place of one Zn, and lies 0.01 to 0.05 Å from that site. So the defect is there really Mg on Zn's site, with an interstitial Zn 3.12 to 3.22 Å away. At +2 that Zn has 3 O at 1.85 Å and 1 Zn at 2.22 Å. No barrier between the forms was calculated, so a higher one may persist, with other levels. Once this Mg has the site of one Zn, and that atom lies about 3.3 Å away or more, the two are taken as separate defects, and aren't counted here. Those may together cost less.", "O₂ is taken as no richer than at 1000 K and 1 bar, and all else is at 0 K. With the Fermi level less than 0.02 eV above the valence-band top its energy is below zero, so it would form until it had pushed the Fermi level back."]}, "run_times": {"this_property": ["Our DFT code, r²SCAN single point (10 atoms, 108 k-points): 5 s on 4 vCPUs (Intel Xeon 6975P-C).", "Our DFT code, HSE06 single point with band energies (10 atoms, 81 k-points, bands at 4 k-points): 25 s on 16 vCPUs (AMD EPYC).", "Our DFT code, r²SCAN single point with band energies (10 atoms, 225 k-points, bands at 4 k-points): 6 s on 4 vCPUs (AMD EPYC 9R45).", "Our DFT code, r²SCAN DFPT Γ-point phonons, permittivity and Born charges with their ground state (10 atoms, 108 k-points, further k-points of its own for the field's response): 68 s on 4 vCPUs (Intel Xeon Platinum 8488C).", "pydefect, finite-size charge corrections, 37 runs: 2 to 7 s each on 4 vCPUs, summing to 2.3 min.", "A calculation may also rest on runs that weren't added for it.", "Its runs, timed or not, include those on the perfect crystal, and any on an element, but not those behind its hull of competing phases."]}}